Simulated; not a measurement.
{"formula": "TaNb4In", "space_group": "C2/m", "property": "electric field gradients and quadrupole couplings", "method": {"name": "r²SCAN", "program": "dft", "known_error": "In our tests on 74 crystals, 83 quadrupole couplings of various elements lay typically 10% from the measured ones, and within 25% four times in five, though small ones can be far off."}, "notes": ["The gradients are for atoms at rest. Vzz is the tensor's principal value of largest size. A coupling is the size of eQVzz/h, for the isotope's tabulated quadrupole moment Q (Stone, IAEA, INDC(NDS)-0833, 2021). A site's number counts its element's sites in the structure's order.", "Spin–orbit coupling is left out, which can move the gradients at and beside Ta and In. In our tests it moved some heavy elements' by next to nothing, and Bi's in Bi₂Se₃ by over half."], "caution": "Some of these results are doubtful; see the notes after them.", "structure": {"cell": {"a": 10.227, "b": 3.485, "c": 6.545, "beta": 106.33}, "sites": [["Ta", "2a", 0, 0, 0], ["Nb", "4i", 0.3261, 0, 0.6793], ["Nb", "4i", 0.3336, 0, 0.1637], ["In", "2c", 0, 0, 0.5]], "relaxed_in": "r²SCAN", "starting_structure": "a calculated one from the Alexandria database"}, "values": {"sites": {"Ta": {"Vzz_1e21_V_per_m2": 19.8, "asymmetry": 0.27, "isotope": "181Ta", "quadrupole_coupling_size_MHz": 1519, "highest_NQR_line_MHz": 323}, "Nb1": {"Vzz_1e21_V_per_m2": -4.88, "asymmetry": 0.98, "isotope": "93Nb", "quadrupole_coupling_size_MHz": 37.8, "highest_NQR_line_MHz": 5.77}, "Nb2": {"Vzz_1e21_V_per_m2": 1.51, "asymmetry": 0.15, "isotope": "93Nb", "quadrupole_coupling_size_MHz": 11.7, "highest_NQR_line_MHz": 1.94}, "In": {"Vzz_1e21_V_per_m2": -3.8, "asymmetry": 0.44, "Vzz_axis": "at 43° to its shortest bond (to Nb)", "isotope": "115In", "quadrupole_coupling_size_MHz": 71.0, "highest_NQR_line_MHz": 11.7}}}, "ground_state": {"method": "r²SCAN", "program": "dft", "energy_above_hull_meV_per_atom": 73, "magnetic_order": "none"}, "notes_on_the_results": {"notes": ["By Löwdin's projections, In's p orbital along the axis of Vzz holds 0.90 electrons, and the two across it 0.82 each on average. These counts move charge from anions to cations, so they compare only between sites with like neighbours, and to about 0.03 electron. In our tests an imbalance of under 0.2 electron followed the gradient poorly.", "At Ta, Nb1 and Nb2, a coarser mesh of k-points may change the gradient by up to a quarter, or by 0.04 × 10²¹ V/m² where it is small.", "Where the asymmetry is near 1, Vzz's sign and axis say little."]}, "run_times": {"this_property": ["r²SCAN single point with electric field gradients, 2 runs (6 atoms): 16 s (1,800 k-points) and 26 s (3,888 k-points) on 16 vCPUs (AMD EPYC).", "r²SCAN single point (6 atoms, 784 k-points): 29 s on 4 vCPUs (AMD EPYC).", "Together these used 13 vCPU-minutes."]}}